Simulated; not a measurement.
{"formula": "Ti3Cu3O", "space_group": "Fd-3m", "property": "a calculation that gave no result", "of": {"calculation": "the Boltzmann equation for a metal", "settings": {"spin-orbit": false, "functional": "r2SCAN"}}, "method": {"name": "An attempt at harmonic phonons and their coupling to the electrons by linear response in r²SCAN, without spin–orbit coupling, and then at the Boltzmann equation", "program": "dft"}, "notes": ["The remaining notes are on the crystal's structure and ground state.", "r²SCAN binds monovalent Cu in oxides too weakly against divalent Cu and the metal, by about 0.1 eV for each Cu atom in our test against measurement. So it makes Cu₂O unstable against CuO and Cu, though the real one is stable."], "caution": "The crystal's structure or ground state is in some doubt; see the notes after the results.", "structure": {"origin_choice": 2, "cell": {"a": 11.167}, "sites": [["Ti", "48f", 0.4389, 0.125, 0.125], ["Cu", "16c", 0, 0, 0], ["Cu", "32e", 0.2087, 0.2087, 0.2087], ["O", "16d", 0.5, 0.5, 0.5]], "relaxed_in": "r²SCAN", "starting_structure": "a measured one from the Crystallography Open Database"}, "ground_state": {"method": "r²SCAN", "program": "dft", "energy_above_hull_meV_per_atom": 5, "magnetic_order": "ferromagnetic"}, "notes_on_the_results": {"notes": ["It was stopped before it finished.", "The remaining notes are on the crystal's structure and ground state.", "DFT often gives a metal weak moments that the real one lacks, so this one's may not be real."]}, "run_times": {"this_calculation": ["r²SCAN single point (28 atoms, 3×3×3 k-mesh): 10 s on 4 vCPUs (AMD EPYC).", "r²SCAN single point (28 atoms, 7×7×7 k-mesh): 11 s on 16 vCPUs (AMD EPYC).", "r²SCAN relaxation (28 atoms, 5×5×5 k-mesh, 5 steps): 17 s on 16 vCPUs (AMD EPYC).", "r²SCAN DFPT electron–phonon coupling with its ground state, Boltzmann resistivity and Eliashberg equations, unfinished (28 atoms, 108 k-points, 4-point q-mesh): 20 h on 60 vCPUs (Intel Xeon).", "Together these used 1200 vCPU-hours."]}}